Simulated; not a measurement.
{"formula": "SmRhGe", "space_group": "Pnma", "property": "optical response and colour of a metal", "method": {"name": "r²SCAN", "program": "our DFT code", "known_error": "In our tests on 21 metals, its reflectance near 633 nm missed the measured one by 4 percentage points in the median, but by 19 to 28 in copper, TiN and AuAl₂, and in an earlier test by 38 in VN."}, "notes": ["The spectrum is that of independent particles, without local fields or spin–orbit coupling. The free electrons' damping isn't calculated, but taken as 0.1 eV. The transitions between bands are smeared by 0.1 eV, and their lifetimes, which would smooth peaks and dips, are left out.", "A reflectance is a flat surface's at normal incidence, and the colour is that of its mirror reflection in daylight. They and ε are means over polarisations. The film is free-standing and has that mean ε, and the sunlight is AM1.5G. The sphere is far smaller than the wavelength, and a value for a range is a mean over photon energy.", "The 4f electrons of Sm are held in the core, so every transition from or to them is missing.", "The lowest plasmon is taken as the first energy at which ε₁ rises through zero with an ε₂ under 2, or under 5 if that zero is sharp. The strongest peak of energy loss can lie far higher. Over 8 eV ε₁ often grazes zero, so the plasmon can be many eV wide, and another zero could have counted. Its energy hasn't been tested against measurement.", "The remaining notes are on the crystal's structure and ground state.", "Sm is calculated as trivalent, with its 4f electrons held in the core, so their moment and levels are left out. Its PAW file is pslibrary's, regenerated with an added f projector that was set by agreement with VASP."], "values": {"unscreened_plasma_energy_of_free_electrons_eV": 2.99, "least_unscreened_plasma_energy_over_polarisations_eV": 2.69, "polarisation_of_plasmon_and_onset": "along b", "lowest_plasmon_eV": 15.68, "interband_onset_eV": null, "reflectance_percent": {"450 nm": 44, "550 nm": 46, "633 nm": 45, "650 nm": 44}, "permittivity_at_633_nm": {"ε1": 5.9, "ε2": 16}, "interband_ε2": {"0.5 eV": 37, "0.75 eV": 42, "1 eV": 32, "1.25 eV": 24, "1.5 eV": 18, "2 eV": 16, "3 eV": 12, "5 eV": 9.2}, "colour_CIELAB": {"L*": 74, "a*": -2, "b*": 2, "C*": 3}, "sunlight_absorbed_by_an_opaque_piece_percent": 49, "daylight_through_a_10_nm_film_percent": 28, "width_of_hyperbolic_range_eV": 0.0, "absorption_of_a_small_sphere_in_water_um2_per_um3": {"400 to 700 nm": 15, "700 to 1350 nm": 6.6}, "mean_interband_ε2_from_800_to_2500_nm": 30}, "structure": {"cell": {"a": 7.098, "b": 4.382, "c": 7.491}, "sites": [["Sm", "4c", 0.0058, 0.25, 0.1929], ["Rh", "4c", 0.3472, 0.25, 0.9293], ["Ge", "4c", 0.2041, 0.25, 0.6023]], "relaxed_in": "r²SCAN", "starting_structure": "a calculated one from the Materials Project"}, "ground_state": {"method": "r²SCAN", "program": "our DFT code", "energy_above_hull_meV_per_atom": 0, "magnetic_order_without_4f_moments": "none"}, "notes_on_the_results": {"notes": ["The free electrons' plasma energy is 2.99 eV (2.7 along a, 3.4 along b and 2.9 along c). The plasmon is given for light polarised along b, where the crystal conducts best. That polarisation's ε₁ first rises through zero at 0.60 eV, but with an ε₂ of 30 that is too damped to count as a plasmon. The lowest zero that is sharp, or has little loss, is the plasmon at 15.68 eV.", "For light polarised along b, the ε₂ of the transitions between bands is already over 1 at 0.3 eV, the lowest energy that is looked at, so no onset is given. A clear window, in which it stays under 1 just above the plasmon, is looked for only where the plasmon lies under 5 eV.", "At 633 nm, depending on the polarisation, it reflects 41% along a, 46% along b and 48% along c, a contrast of 7 points.", "The absorption of a small sphere of it in water has no strong, clear peak between 0.5 and 5 eV, but rises to 46 μm² per μm³ by 5 eV. The sphere's plasmon needs ε₁ near −3.5 and a small ε₂.", "From 0.76 eV to 1.59 eV, ε₁ is negative for one polarisation and positive for another, and that is the widest of several such stretches. But to count as hyperbolic it has to be larger in size than ε₂ in both, and no such range is 0.05 eV wide. Within that stretch it comes nearest at 1.32 eV, where ε is −3.8 + 21i along a, 6.0 + 22i along b and −5.4 + 23i along c."]}, "run_times": {"this_property": ["Our DFT code, r²SCAN single point with independent-particle optics (12 atoms, 240 k-points, 108 empty bands): 83 min on 4 vCPUs (AMD EPYC)."]}}